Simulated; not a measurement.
{"formula": "TiCrGe", "space_group": "P-62m", "property": "magnetic moments under pressure", "method": {"name": "r²SCAN, from cells of slightly less and more volume with the shape and atoms relaxed, at 0 K", "program": "dft", "known_error": "In our tests of r²SCAN on three strongly magnetic metals, the net moment's fall with pressure was within 12% of the measured one in two of them, but three times too small in YFe₂, and in 29 crystals whose d ln m/d ln V was 1 or more, another meta-GGA found no magnetic order in half, and typically differed by a factor of two in the rest."}, "notes": ["r²SCAN can give V, Cr or Mn moments that are too large, or that the real metal lacks, and may then make it far too soft. In one test, on ten metals in which a third or more of the atoms were of those elements and had at least 1 μB, three bulk moduli were 24 to 43% below the measured ones, and the rest within 18%.", "The remaining notes are on the crystal's structure and ground state.", "r²SCAN puts the magnetic metals Cr, Fe and Co too low in energy beside many of their compounds, so one that has been made can seem unstable, most of all where that element is among its competing phases.", "r²SCAN can give a metal moments that are too large, or that the real one lacks, and can choose the wrong order."], "structure": {"cell": {"a": 6.636, "c": 3.554}, "sites": [["Ti", "3f", 0.4109, 0, 0], ["Cr", "3g", 0.749, 0, 0.5], ["Ge", "1a", 0, 0, 0], ["Ge", "2d", "1/3", "2/3", 0.5]], "relaxed_in": "r²SCAN", "starting_structure": "a calculated one from the Open Quantum Materials Database"}, "values": {"log_moment_slope_with_log_volume": 1.84, "hydrostatic_bulk_modulus_GPa": 120}, "ground_state": {"method": "r²SCAN", "program": "dft", "energy_above_hull_meV_per_atom": 8, "magnetic_order": "ferrimagnetic"}, "notes_on_the_results": {"notes": ["With 2% less and more volume (steps of 0.02 in ln V), and the shape and atoms relaxed, in the same magnetic order, the pressure changes by +2.51 and −2.31 GPa, which is a bulk modulus of 120 GPa. Each 1% of volume changes a by 0.26% and c by 0.49%.", "The integral of the spin density's size, which is 1.26 μB per atom, changes by −3.78% when squeezed and by +3.60% when stretched, so d ln m/d ln V is 1.84. The net moment changes by −0.029 and +0.026 μB per formula unit."]}, "run_times": {"this_property": ["r²SCAN relaxation in a fixed cell, 5 runs (9 atoms, 896 k-points, spin-polarised): from 23 s (2 steps) to 36 s (4 steps) on 16 vCPUs (AMD EPYC), summing to 2.4 min."]}}